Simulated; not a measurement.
{"formula": "Sr2SmSbO6", "space_group": "P2_1/c", "property": "surface energy and band edges", "of": {"face": "(0 0 1)", "terminations": ["O, with 2 Sr at 0.16 Å beneath it as cut", "2 O, with SmSb at 0.38 Å beneath it as cut"]}, "method": {"name": "r²SCAN on a slab, with HSE06 for the band edges that are marked so", "program": "our DFT code", "known_error": "In our tests on ten faces, ionisation energies were on average 0.4 eV off in HSE06 and 0.8 in r²SCAN, and up to 1.1 and 1.7 too low (MgO), and seven faces' affinities 0.3 and 0.4 eV off on average, and up to 0.9 and 1.2; the surface energy is untested."}, "notes": ["The band edges are the crystal's own, and leave out the face's states in the gap, which either side may hold.", "The cut breaks 17.2 Sr–O (2.55 to 2.97 Å), 2.9 Sb–O (2.00 Å) and 2.9 Sm–O (2.30 Å) bonds per nm², for the two new faces together.", "The slab's two sides differ, so its energy and stress are their means, and any pair of numbers is in the order of the terminations.", "The band edges leave out the 4f levels of Sm, which may really lie in the gap and set the ionisation energy or the affinity.", "The slab is bare and stoichiometric. A learned potential (PET-OMat) chose its cut and starting positions, from which r²SCAN relaxed it, with its middle held. A reconstruction may have been missed.", "The values leave out spin–orbit coupling.", "The remaining notes are on the crystal's structure and ground state.", "Sm is calculated as trivalent, with its 4f electrons held in the core, so their moment and levels are left out. Its PAW file is pslibrary's, regenerated with an added f projector that was set by agreement with VASP.", "Sm's empty 4f level may really lie below the conduction band, and narrow the gap.", "The gap in r²SCAN is usually too narrow, unless a real 4f level lies inside it.", "The ground state's values with spin–orbit coupling are our DFT code's without it, plus the changes that VASP finds in r²SCAN, since our DFT code can't add it with our PAW files that hold 4f electrons in the core."], "caution": "Some of these results are doubtful; see the notes after them.", "values": {"mean_surface_energy_J_per_m2": 1.17, "ionisation_energy_eV": [4.6, 5.78], "electron_affinity_eV": [-0.05, 1.13], "ionisation_energy_hse06_eV": [5.35, 6.47], "electron_affinity_hse06_eV": [-0.28, 0.84], "filled_surface_states_above_valence_top_eV": 0.55, "empty_surface_states_below_conduction_bottom_eV": 1.17, "mean_tensile_surface_stress_averaged_over_directions_N_per_m": 0.9, "outer_atoms_move_out_from_slab_middle_A": [{"O": -0.05}, {"O": {"least": -0.17, "greatest": -0.05}}]}, "structure": {"cell": {"a": 5.859, "b": 5.948, "c": 10.159, "beta": 124.89}, "sites": [["Sr", "4e", 0.2602, 0.0388, 0.7503], ["Sm", "2a", 0, 0, 0], ["Sb", "2d", 0.5, 0, 0.5], ["O", "4e", 0.1845, 0.0268, 0.2691], ["O", "4e", 0.2714, 0.6933, 0.0429], ["O", "4e", 0.3582, 0.2276, 0.0473]], "relaxed_in": "r²SCAN", "starting_structure": "a calculated one from the Materials Project", "slab": {"atoms": 60, "thickness_A": 25.0, "surface_cell": {"a": 5.86, "b": 5.95, "gamma": 90.0}}}, "ground_state": {"method": "r²SCAN", "program": "our DFT code", "energy_above_hull_meV_per_atom": 0, "magnetic_order_without_4f_moments": "none"}, "notes_on_the_results": {"notes": ["The lowest of the face's empty states lies only 1.13 eV under the lower of the two vacuum levels. If it's on that side, it may reach well outside the face.", "The remaining notes are on the crystal's structure and ground state.", "Learned potentials relaxed some other structures of this formula and put them higher, and DFT didn't calculate them, so one may still be lower."]}, "run_times": {"this_property": ["The learned potential PET-OMat, first guess at the structure, which DFT may not use (20 atoms): 9 s on 4 vCPUs (AMD EPYC).", "The learned potential PET-OMat, screening and relaxations of candidate slabs, 3 runs (at most 128 atoms): from 81 s (1 face) to 10 min (14 faces) on 16 vCPUs (AMD EPYC), summing to 13 min.", "Our DFT code, r²SCAN single point, 8 runs (cell with vacuum): from 17 s (40 atoms, 9 k-points) to 39 s (60 atoms, 16 k-points) on 16 vCPUs (AMD EPYC), summing to 3.9 min.", "Our DFT code, r²SCAN single point, 5 runs: from 13 s (20 atoms, 60 k-points) to 41 s (40 atoms, 6 k-points, cell with vacuum) on 4 vCPUs (AMD EPYC), summing to 2.0 min.", "Our DFT code, r²SCAN relaxation in a fixed cell, 6 runs (cell with vacuum): from 22 s (40 atoms, 6 k-points, 5 steps) to 38 s (60 atoms, 6 k-points, 8 steps) on 16 vCPUs (AMD EPYC), summing to 3.0 min.", "Our DFT code, r²SCAN single point with band energies, 3 runs (60 atoms, cell with vacuum): from 74 s (12 k-points, bands at 29 k-points) to 96 s (16 k-points, bands at 38 k-points) on 16 vCPUs (AMD EPYC), summing to 4.1 min.", "Our DFT code, r²SCAN single point with band energies, 2 runs (20 atoms, 24 k-points, bands at 1 k-point): 10 to 15 s each on 4 vCPUs (AMD EPYC).", "Our DFT code, HSE06 single point with band energies (20 atoms, 24 k-points, bands at 3 k-points): 88 s on 16 vCPUs (AMD EPYC).", "Our DFT code, HSE06 single point, 3 runs (40 atoms, cell with vacuum): from 9.7 min (9 k-points) to 14 min (6 k-points) on 16 vCPUs (AMD EPYC), summing to 36 min.", "Together these used 17 vCPU-hours.", "These runs were for 3 cuts of its faces together."]}}